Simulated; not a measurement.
{"formula": "BaPd2As2", "space_group": "P4/mmm", "property": "surface energy and work function", "of": {"face": "(0 0 1)", "termination": "half a plane of Ba, with As at 1.59 Å beneath it as cut"}, "method": {"name": "r²SCAN on a slab", "program": "dft", "known_error": "In our r²SCAN tests, work functions were 0.2 eV too low on average and up to 0.7 (37 faces of 16 crystals), and five elements' mean surface energies within 21% of measurement; compounds' are untested."}, "notes": ["The surface stress is rough: in our test on one face of a metal, it went from 0.8 to 1.9 N/m with the mesh and the thickness.", "The cut leaves half of one plane on each side, and a face that ends in a whole plane can have very different values.", "The cut breaks 20.9 Ba–As (3.48 Å) bonds per nm², for the two new faces together.", "The slab is bare and stoichiometric. A learned potential (PET-OMat) chose its cut and starting positions, from which r²SCAN relaxed it. A reconstruction may have been missed, and no other thickness was tried."], "structure": {"cell": {"a": 4.376, "c": 5.822}, "sites": [["Ba", "1a", 0, 0, 0], ["Pd", "2e", 0, 0.5, 0.5], ["As", "2h", 0.5, 0.5, 0.2729]], "relaxed_in": "r²SCAN", "starting_structure": "a calculated one from the Materials Project", "slab": {"atoms": 30, "thickness_A": 17.5, "surface_cell": {"a": 6.19, "b": 6.19, "gamma": 90.0}}}, "values": {"surface_energy_J_per_m2": 0.62, "work_function_eV": 1.97, "tensile_surface_stress_averaged_over_directions_N_per_m": 0.4, "outer_atoms_move_out_from_slab_middle_A": {"Ba": -0.56}}, "ground_state": {"method": "r²SCAN", "program": "dft", "energy_above_hull_meV_per_atom": 0, "magnetic_order": "none"}, "run_times": {"this_property": ["The learned potential PET-OMat, first guess at the structure, which DFT may not use (5 atoms): 11 s on 4 vCPUs (Intel Xeon).", "The learned potential PET-OMat, screening and relaxations of candidate slabs, 3 runs (at most 112 atoms): from 41 s (1 face) to 1.8 min (12 faces) on 16 vCPUs, summing to 3.5 min.", "r²SCAN relaxation in a fixed cell (30 atoms, 36 k-points, cell with vacuum, 6 steps): 7.2 min on 4 vCPUs (AMD EPYC 7571).", "r²SCAN relaxation in a fixed cell, 4 runs (cell with vacuum): from 43 s (20 atoms, 63 k-points, 6 steps) to 99 s (50 atoms, 27 k-points, 6 steps) on 16 vCPUs (AMD EPYC), summing to 4.8 min.", "r²SCAN single point, 4 runs: from 37 s (5 atoms, 1,950 k-points) to 4.0 min (30 atoms, 81 k-points, cell with vacuum) on 4 vCPUs, summing to 6.2 min.", "r²SCAN single point, 6 runs: from 20 s (10 atoms, 975 k-points) to 1.8 min (50 atoms, 52 k-points, cell with vacuum) on 16 vCPUs (AMD EPYC), summing to 5.6 min.", "Together these used 4.6 vCPU-hours.", "These runs were for 5 cuts of its faces together."]}}